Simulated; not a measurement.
{"formula": "TiVAl6", "space_group": "P4/mmm", "property": "optical response and colour of a metal", "method": {"name": "r²SCAN", "program": "dft", "known_error": "In our tests on 21 metals, its reflectance near 633 nm missed the measured one by 4 percentage points in the median, but by 19 to 28 in copper, TiN and AuAl₂, and in an earlier test by 38 in VN."}, "notes": ["The spectrum is that of independent particles, without local fields or spin–orbit coupling. The free electrons' damping isn't calculated, but taken as 0.1 eV. The transitions between bands are smeared by 0.1 eV, and their lifetimes, which would smooth peaks and dips, are left out.", "A reflectance is a flat surface's at normal incidence, and the colour is that of its mirror reflection in daylight. They and ε are means over polarisations. The film is free-standing and has that mean ε, and the sunlight is AM1.5G. The sphere is far smaller than the wavelength, and a value for a range is a mean over photon energy.", "The lowest plasmon is taken as the first energy at which ε₁ rises through zero with an ε₂ under 2, or under 5 if that zero is sharp. The strongest peak of energy loss can lie far higher. Over 8 eV ε₁ often grazes zero, so the plasmon can be many eV wide, and another zero could have counted. Its energy hasn't been tested against measurement."], "structure": {"cell": {"a": 3.781, "c": 8.417}, "sites": [["Ti", "1a", 0, 0, 0], ["V", "1d", 0.5, 0.5, 0.5], ["Al", "1b", 0, 0, 0.5], ["Al", "1c", 0.5, 0.5, 0], ["Al", "4i", 0, 0.5, 0.255]], "relaxed_in": "r²SCAN", "starting_structure": "a guess, made by putting other elements into another crystal's structure, and relaxing or resizing it with learned potentials"}, "values": {"unscreened_plasma_energy_of_free_electrons_eV": 2.59, "least_unscreened_plasma_energy_over_polarisations_eV": 2.21, "polarisation_of_plasmon_and_onset": "across c", "lowest_plasmon_eV": 16.95, "interband_onset_eV": null, "reflectance_percent": {"450 nm": 53, "550 nm": 56, "633 nm": 52, "650 nm": 51}, "permittivity_at_633_nm": {"ε1": 18, "ε2": 23}, "interband_ε2": {"0.5 eV": 36, "0.75 eV": 24, "1 eV": 18, "1.25 eV": 17, "1.5 eV": 26, "2 eV": 24, "3 eV": 24, "5 eV": 21}, "colour_CIELAB": {"L*": 79, "a*": -4, "b*": 1, "C*": 4}, "sunlight_absorbed_by_an_opaque_piece_percent": 47, "daylight_through_a_10_nm_film_percent": 14, "width_of_hyperbolic_range_eV": 0.0, "absorption_of_a_small_sphere_in_water_um2_per_um3": {"400 to 700 nm": 8.1, "700 to 1350 nm": 3.3}, "mean_interband_ε2_from_800_to_2500_nm": 23}, "ground_state": {"method": "r²SCAN", "program": "dft", "energy_above_hull_meV_per_atom": 8, "magnetic_order": "none"}, "notes_on_the_results": {"notes": ["The free electrons' plasma energy is 2.59 eV (2.8 across c and 2.2 along c). The plasmon is given for light polarised across c, where the crystal conducts best. That polarisation's ε₁ first rises through zero at 0.43 eV, but with an ε₂ of 44 that is too damped to count as a plasmon. The lowest zero that is sharp, or has little loss, is the plasmon at 16.95 eV.", "Up to 8 eV, the mean ε₂ of the transitions between bands has local peaks of 32 at 2.4 eV and 21 at 5.0 eV. For light polarised across c, the ε₂ of the transitions between bands is already over 1 at 0.3 eV, the lowest energy that is looked at, so no onset is given. A clear window, in which it stays under 1 just above the plasmon, is looked for only where the plasmon lies under 5 eV.", "At 633 nm, depending on the polarisation, it reflects 48% across c and 58% along c, a contrast of 10 points.", "The absorption of a small sphere of it in water has no strong, clear peak between 0.5 and 5 eV, but rises to 25 μm² per μm³ by 5 eV. The sphere's plasmon needs ε₁ near −3.5 and a small ε₂.", "From 3.55 eV to 5.00 eV, ε₁ is negative for one polarisation and positive for another, and that is the widest of several such stretches. But to count as hyperbolic it has to be larger in size than ε₂ in both, and no such range is 0.05 eV wide. Within that stretch it comes nearest at 4.83 eV, where ε is −5.2 + 21i across c and 5.0 + 20i along c."]}, "run_times": {"this_property": ["r²SCAN single point with independent-particle optics (8 atoms, 486 k-points, 70 bands, k·p interpolation between the k-points): 39 s on 4 vCPUs (AMD EPYC)."]}}